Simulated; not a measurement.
{"material": "Two layers of GeI₂, parallel", "series": ["One layer on GeI₂, parallel, on a common lattice: the upper layer changes", "GeI₂ on one layer, parallel, on a common lattice: the lower layer changes", "Bilayers of one compound, octahedral (T), with a centre of inversion: the compound changes"], "method": "Plane-wave PAW DFT in VASP, with static nuclei and a dipole correction, for a free-standing stack. It's relaxed in r²SCAN+rVV10 at 480 eV and 9×9 k-points, and again in each of rev-vdW-DF2, optB86b-vdW and LDA, on that method's own lattice. The lattice is the lone layer's. HSE06-D3(BJ) gives single points on the r²SCAN+rVV10 structures, at 480 eV and 9×9 k-points. Levels are generalised Kohn–Sham ones, on the mesh and the lines of symmetry, or for HSE06 on its mesh and at the main method's edges and valleys. Spin–orbit coupling is left out unless it's named, and starts with spin were tried in r²SCAN+rVV10. Each layer's type of structure is assumed, and it may never have been made in that form. The whole upper layer is shifted along the cell's long diagonal, and at each shift only its mean place in the plane is held. Each stacking keeps its symmetry, which in the hollows is threefold. Barriers and stresses are read from a Fourier series through those energies and slopes. Real bilayers switch by moving their walls, so the barrier gives no coercive field. The FFT grids are set by hand, so that compared runs share them, and VASP warns wherever one is under its accurate size.", "definitions": "In the eclipsed stacking the facing anions lie over each other, and the hollow ones are a third and two thirds of the cell's long diagonal from it. A stacking's letters are its planes' sites from the bottom, with capitals for the anions and a space between layers. Two layers are parallel if the sites run the same way from the first plane of each to its second. The binding energy is against the layers alone on the same lattice, per area of one interface, and a spacing is between the facing planes of atoms.", "known_errors": ["Against measurements, r²SCAN+rVV10's mean absolute error, as a share of their mean, is 16% for the steps of BN's and four dichalcogenides' parallel stacks of 2 to 6 layers (chiefly Wang et al., arXiv:2108.07659, and Cao et al., arXiv:2407.20303; 14 values, mostly too low; 18% in changes between like cases, with 13 of 16 the right way; mark met); 2.8% for a BN bilayer's steps up to 1.7 GPa (arXiv:2609.30491; 5 values, mostly too high; 13% in changes between like cases, with 10 of 10 the right way; mark met); 6% for the splittings at K between the layers of WSe₂ (2 values; 36% in changes between like cases, with 1 of 1 the right way; mark met); 7% for bilayers' shear modes (10 values, mostly too low; 29% in changes between like cases, with 4 of 4 the right way; mark met); 6% for their breathing modes (7 values, mostly too low; 48% in changes between like cases, with 5 of 5 the right way; mark met); 51% for a shear wall's width in WS₂ (Weston et al., arXiv:1911.12664, who don't define it; 1 value, too high; mark missed); 0.3% for hexagonal layers' lattice constants, against their bulk crystals' (11 values, mostly too high; 2.2% in changes between like cases, with 53 of 53 the right way; mark met); 1.6% for the distances between layers' middles, against their bulk crystals' (13 values, mostly too high; 3.4% in changes between like cases, with 67 of 67 the right way; mark met). The marks are our own, and were set beforehand.", "Barriers and binding energies weren't checked against measurements. In an early sample of these bilayers, the bridge's energy differs from the RPA's by 6% (40 cases, and 30% at worst) in r²SCAN+rVV10, and by 77% (40 cases, mostly above, and 124% at worst) in HSE06-D3(BJ). Neither the RPA nor HSE06-D3(BJ) has its own spacings, on which that energy depends steeply.", "The LDA has no long-range dispersion. Its binding energies in an early sample of bilayers differ from r²SCAN+rVV10's by 34% (144 cases, mostly below, and 50% at worst).", "In an early sample, Quantum ESPRESSO differs from VASP by 7% (47 cases, mostly below, and at worst −9.9 against +1.9 mV) in the step, and 11% (56 cases, mostly below, and 18% at worst) in the bridge's energy. Each such percentage is the sum of the differences' sizes over the sum of the values'. A later case can differ by more than the sample's worst.", "A Janus layer's own step differs between the codes through Quantum ESPRESSO's potentials, which were made for PBE. In one MoSSe layer its step is 11% under VASP's with PseudoDojo's and 5% over with SG15's, while harder potentials move VASP's by under 2%.", "Band edges and gaps weren't checked against measurements. These methods' gaps, HSE06's included, are usually under a free layer's quasiparticle gap."], "layers_from_the_bottom": [{"layer": "GeI₂", "structure": "octahedral (T)", "r²SCAN+rVV10": {"own_lattice_constant_A": 4.221, "strain_percent": 0.0, "size_of_its_own_step_V": 0.0}}], "symmetry": "The pair has a centre of inversion at every shift, so no stacking has a dipole, and it isn't a sliding ferroelectric.", "lattice_constant_A": {"r²SCAN+rVV10": 4.221, "rev-vdW-DF2": 4.231, "optB86b-vdW": 4.215, "LDA": 4.137}, "binding_energy_in_the_lower_hollow_meV_per_A2": {"r²SCAN+rVV10": 12.51, "LDA": 9.13}, "stackings": {"first hollow": {"sites": "AbC AbC", "spacing_A": {"r²SCAN+rVV10": 3.422, "rev-vdW-DF2": 3.359, "optB86b-vdW": 3.358, "LDA": 3.199}, "upward_force_left_on_the_upper_layer_eV_per_A_per_cell": {"HSE06-D3(BJ)": -0.06}, "shear_mode_of_rigid_layers_per_cm": {"r²SCAN+rVV10": 12.6, "rev-vdW-DF2": 12.9, "optB86b-vdW": 12.9, "LDA": 14.5}, "breathing_mode_of_rigid_layers_per_cm": {"r²SCAN+rVV10": 24.6, "rev-vdW-DF2": 24.3, "optB86b-vdW": 24.5, "LDA": 26.8}, "gap_eV": {"r²SCAN+rVV10": 2.317, "rev-vdW-DF2": 2.032, "rev-vdW-DF2 with spin–orbit coupling": 1.897, "optB86b-vdW": 2.052, "LDA": 1.887, "HSE06": 2.698}, "valence_and_conduction_edges_against_the_vacuum_above_eV": {"r²SCAN+rVV10": [-5.97, -3.653], "rev-vdW-DF2": [-5.985, -3.954], "rev-vdW-DF2 with spin–orbit coupling": [-5.87, -3.973], "optB86b-vdW": [-5.911, -3.859], "LDA": [-5.775, -3.888], "HSE06": [-6.243, -3.544]}, "their_places": {"r²SCAN+rVV10": ["0.24 of the way from Γ to K, with 50% and 50% on the layers from the bottom", "Γ, with 50% and 50% on the layers from the bottom"], "rev-vdW-DF2 with spin–orbit coupling": ["0.32 of the way from Γ to M, with 50% and 50% on the layers from the bottom", "Γ, with 50% and 50% on the layers from the bottom"], "HSE06": ["0.24 of the way from Γ to K, with 50% and 50% on the layers from the bottom", "Γ, with 50% and 50% on the layers from the bottom"]}}, "second hollow": {"sites": "AbC BcA", "energy_over_the_first_hollow_meV_per_cell": {"r²SCAN+rVV10": 3.75, "LDA": 9.06, "HSE06-D3(BJ)": 8.84}, "spacing_A": {"r²SCAN+rVV10": 3.483, "rev-vdW-DF2": 3.407, "optB86b-vdW": 3.408, "LDA": 3.276}, "upward_force_left_on_the_upper_layer_eV_per_A_per_cell": {"HSE06-D3(BJ)": -0.06}, "shear_mode_of_rigid_layers_per_cm": {"r²SCAN+rVV10": 11.1, "rev-vdW-DF2": 11.5, "optB86b-vdW": 11.6, "LDA": 11.9}, "breathing_mode_of_rigid_layers_per_cm": {"r²SCAN+rVV10": 24.1, "rev-vdW-DF2": 24.6, "optB86b-vdW": 24.8, "LDA": 26.3}, "gap_eV": {"r²SCAN+rVV10": 2.323, "rev-vdW-DF2": 2.036, "rev-vdW-DF2 with spin–orbit coupling": 1.903, "optB86b-vdW": 2.056, "LDA": 1.887, "HSE06": 2.704}, "valence_and_conduction_edges_against_the_vacuum_above_eV": {"r²SCAN+rVV10": [-5.964, -3.641], "rev-vdW-DF2": [-5.979, -3.943], "rev-vdW-DF2 with spin–orbit coupling": [-5.865, -3.961], "optB86b-vdW": [-5.905, -3.849], "LDA": [-5.761, -3.874], "HSE06": [-6.238, -3.534]}, "their_places": {"r²SCAN+rVV10": ["0.24 of the way from Γ to K, with 50% and 50% on the layers from the bottom", "Γ, with 50% and 50% on the layers from the bottom"], "rev-vdW-DF2 with spin–orbit coupling": ["0.23 of the way from Γ to M, with 50% and 50% on the layers from the bottom", "Γ, with 50% and 50% on the layers from the bottom"], "HSE06": ["0.24 of the way from Γ to K, with 50% and 50% on the layers from the bottom", "Γ, with 50% and 50% on the layers from the bottom"]}}, "bridge": {"sites": "midway between the hollows", "energy_over_the_first_hollow_meV_per_cell": {"r²SCAN+rVV10": 16.84, "LDA": 21.31, "HSE06-D3(BJ)": 25.12}, "spacing_A": {"r²SCAN+rVV10": 3.579, "LDA": 3.373}, "upward_force_left_on_the_upper_layer_eV_per_A_per_cell": {"HSE06-D3(BJ)": -0.059}}, "eclipsed": {"sites": "AbC CaB", "energy_over_the_first_hollow_meV_per_cell": {"r²SCAN+rVV10": 72.22, "LDA": 68.86, "HSE06-D3(BJ)": 100.97}, "spacing_A": {"r²SCAN+rVV10": 4.127, "rev-vdW-DF2": 4.061, "optB86b-vdW": 4.047, "LDA": 3.935}, "upward_force_left_on_the_upper_layer_eV_per_A_per_cell": {"HSE06-D3(BJ)": -0.05}}}, "sliding_between_the_hollows": {"methods_agree_on_the_lower_hollow": "yes", "barrier_from_the_lower_hollow_meV_per_cell": {"r²SCAN+rVV10": 16.88, "LDA": 21.49}, "barrier_from_the_lower_hollow_meV_per_A2": {"r²SCAN+rVV10": 1.094, "LDA": 1.45}, "barrier_from_the_higher_hollow_meV_per_cell": {"r²SCAN+rVV10": 13.13, "LDA": 12.43}, "largest_shear_stress_out_of_the_lower_hollow_MPa": {"r²SCAN+rVV10": 217.0, "LDA": 294.0}}, "r²SCAN+rVV10_along_the_long_diagonal": {"shift_from_the_eclipsed_stacking_A": [0.0, 1.218, 2.437, 3.046, 3.655, 4.265, 4.874, 6.092], "energy_meV_per_cell": [72.22, 46.31, 0.0, 9.15, 16.84, 11.76, 3.75, 46.86], "spacing_A": [4.127, 3.841, 3.422, 3.502, 3.579, 3.558, 3.483, 3.852]}, "second_code": {"method": "rev-vdW-DF2 in Quantum ESPRESSO, with PseudoDojo's norm-conserving potentials at 90 Ry, on VASP's structures", "bridge's_energy_over_the_first_hollow_meV_per_cell": {"Quantum ESPRESSO": 18.6}, "first_hollow's_step_mV": {"VASP": 0.0, "Quantum ESPRESSO": 0.0}}, "r²SCAN+rVV10_structure_in_the_first_hollow": {"cell_A": [[3.6554, -2.1104, 0.0], [3.6554, 2.1104, 0.0], [0.0, 0.0, 25.0]], "fractional_positions": {"I": "0.0000 0.0000 0.2915; 0.6667 0.6667 0.4316; 0.0000 0.0000 0.5684; 0.6667 0.6667 0.7085", "Ge": "0.3333 0.3333 0.3615; 0.3333 0.3333 0.6385"}}, "run_times": ["rev-vdW-DF2 single point in Quantum ESPRESSO, 3 runs (6 atoms): 131 to 181 s each on 16 vCPUs (AMD EPYC)."]}